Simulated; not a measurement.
{"material": "amorphous Ho₀.₆Sc₀.₄O₁.₅ on 4H-SiC", "family": "amorphous insulators on GaN and silicon carbide", "design": {"channel": "4H-SiC", "host": "Ho", "guest": "Sc", "share": 0.4, "nitrogen": 0}, "what": "one periodic stack of amorphous Ho₀.₆Sc₀.₄O₁.₅ and 4H-SiC(0001), with two interfaces", "formula": "Ho23Sc15C120H24O69Si120", "method": "Quenched from the melt with the learned potential PET-MAD, and partly relaxed in r²SCAN (our DFT code) with the channel's inner planes held. The barriers use this stack's line-up, HSE06 edges for the channel, and dielectric-dependent PBE0 edges for the vibrating glass. The channel is two mirrored halves, whose backs are capped with hydrogen and face each other across a gap.", "check_against_measurements": {"summary": "Barriers for holes were compared with 18 photoemission values from three groups, mostly of simple oxides on GaN. A change of insulator within one group's values was 0.63 eV off, against 1.03 eV for predicting no change, but among the metal oxides alone it was hardly better than predicting no change. Barriers for electrons failed the same check (1.6 eV off, no better than no change), and oxynitrides, the interface's own dipole and the other properties are unchecked.", "properties": {"barrier for holes": {"bar": "missed, with an error in a change of 0.63 eV, where 0.5 was allowed and predicting no change gives 1.03", "least_change_taken_as_resolved": "0.65 eV"}}, "failed": {"barrier for electrons": "an error in a change of 1.63 eV, against a bar of 0.50 and 1.60 for predicting no change"}}, "known_limit": "Against 12 measured cases on GaN and SiC, ten of this method's conduction edges were within about 0.8 eV, as often high as low. MgO's was about 3 eV too low, and that of an oxide of Al and Ti 1.5 eV too high. So a change in the barrier for electrons between insulators was no better than predicting none. Where our DFT code holds a lanthanide's 4f shell in the core, it uses pslibrary's PAW files with an added f projector. That projector was set by agreement with VASP, so a repeat in VASP isn't wholly independent.", "caveats": ["The learned potential treated Ho as Y. DFT has Ho with its 4f shell in the core, so the edges leave out any 4f levels.", "By our own rule, a cell is partly crystallised if its cations' strongest Bragg peak is over half a perfect crystal's. Glassy ones have 0.15 to 0.4 of it, and some lie between.", "The hybrid's gaps of these glasses can miss those of real films by about 2 eV either way. Silica's is 9.9 eV against a measured 8.9 (Afanas'ev and Stesmans, 2000), and MgO's barriers on GaN are 2.3 eV for holes and 0.1 for electrons, against a measured 1.2 and 2.8 (Supardan and colleagues, 2019)."], "quench_ps": 13.8, "partly_crystallised": false, "strongest_bragg_peak_of_the_cations": 0.416, "barriers_ev": {"electrons": 0.243, "holes": 2.458}, "r2scan_gap_at_one_k_point_ev": 2.671, "largest_force_left_ev_angstrom": 0.067, "structure_from_learned_potential": {"lattice_angstrom": [[9.228, 5.328, 0.0], [-9.228, 5.328, 0.0], [0.0, 0.0, 44.725]], "sites_fractional": [["Si", 0.0036, 0.5034, 0.6132], ["Si", 0.1661, 0.8345, 0.6142], ["Si", 0.9941, 0.9995, 0.614], ["Si", 0.1604, 0.3298, 0.6151], ["Si", 0.3334, 0.6686, 0.614], ["Si", 0.3318, 0.1685, 0.6128], ["Si", 0.5041, 0.5041, 0.6131], ["Si", 0.6622, 0.836, 0.6105], ["Si", 0.4968, 0.0062, 0.613], ["Si", 0.6651, 0.3334, 0.6125], ["Si", 0.8339, 0.6652, 0.6119], ["Si", 0.8285, 0.1672, 0.6134], ["C", 0.1679, 0.6697, 0.5991], ["C", 0.3297, 0.0013, 0.5989], ["C", 0.1628, 0.1658, 0.5998], ["C", 0.3315, 0.499, 0.6007], ["C", 0.4954, 0.8365, 0.5986], ["C", 0.4992, 0.3349, 0.5989], ["C", 0.6679, 0.6694, 0.5982], ["C", 0.8319, 0.0023, 0.5986], ["C", 0.6645, 0.1678, 0.5985], ["C", 0.8339, 0.4988, 0.5987], ["C", 0.9999, 0.8353, 0.5997], ["C", 0.9982, 0.3336, 0.5997], ["Si", 0.1671, 0.6674, 0.5568], ["Si", 0.3324, 0.9998, 0.5566], ["Si", 0.1658, 0.1665, 0.557], ["Si", 0.3325, 0.4995, 0.5574], ["Si", 0.4985, 0.8339, 0.5564], ["Si", 0.4997, 0.3336, 0.5566], ["Si", 0.6668, 0.6668, 0.5562], ["Si", 0.8336, 0.0007, 0.5564], ["Si", 0.6664, 0.1668, 0.5564], ["Si", 0.8335, 0.4995, 0.5565], ["Si", 0.0004, 0.8341, 0.5569], ["Si", 0.9999, 0.3334, 0.557], ["C", 0.1667, 0.5, 0.5425], ["C", 0.3333, 0.8333, 0.5425], ["C", 0.1667, 1.0, 0.5425], ["C", 0.3333, 0.3333, 0.5425], ["C", 0.5, 0.6667, 0.5425], ["C", 0.5, 0.1667, 0.5425], ["C", 0.6667, 0.5, 0.5425], ["C", 0.8333, 0.8333, 0.5425], ["C", 0.6667, 1.0, 0.5425], ["C", 0.8333, 0.3333, 0.5425], ["C", 0.0, 0.6667, 0.5425], ["C", 0.0, 0.1667, 0.5425], ["Si", 0.1667, 0.5, 0.5001], ["Si", 0.3333, 0.8333, 0.5001], ["Si", 0.1667, 1.0, 0.5001], ["Si", 0.3333, 0.3333, 0.5001], ["Si", 0.5, 0.6667, 0.5001], ["Si", 0.5, 0.1667, 0.5001], ["Si", 0.6667, 0.5, 0.5001], ["Si", 0.8333, 0.8333, 0.5001], ["Si", 0.6667, 1.0, 0.5001], ["Si", 0.8333, 0.3333, 0.5001], ["Si", 0.0, 0.6667, 0.5001], ["Si", 0.0, 0.1667, 0.5001], ["C", 0.1667, 0.6667, 0.486], ["C", 0.3333, 0.0, 0.486], ["C", 0.1667, 0.1667, 0.486], ["C", 0.3333, 0.5, 0.486], ["C", 0.5, 0.8333, 0.486], ["C", 0.5, 0.3333, 0.486], ["C", 0.6667, 0.6667, 0.486], ["C", 0.8333, 0.0, 0.486], ["C", 0.6667, 0.1667, 0.486], ["C", 0.8333, 0.5, 0.486], ["C", 0.0, 0.8333, 0.486], ["C", 0.0, 0.3333, 0.486], ["Si", 0.1667, 0.6667, 0.4438], ["Si", 0.3333, 0.0, 0.4438], ["Si", 0.1667, 0.1667, 0.4438], ["Si", 0.3333, 0.5, 0.4438], ["Si", 0.5, 0.8333, 0.4438], ["Si", 0.5, 0.3333, 0.4438], ["Si", 0.6667, 0.6667, 0.4438], ["Si", 0.8333, 0.0, 0.4438], ["Si", 0.6667, 0.1667, 0.4438], ["Si", 0.8333, 0.5, 0.4438], ["Si", 0.0, 0.8333, 0.4438], ["Si", 0.0, 0.3333, 0.4438], ["C", 1.0, 0.5, 0.4299], ["C", 0.1667, 0.8333, 0.4299], ["C", 0.0, 0.0, 0.4299], ["C", 0.1667, 0.3333, 0.4299], ["C", 0.3333, 0.6667, 0.4299], ["C", 0.3333, 0.1667, 0.4299], ["C", 0.5, 0.5, 0.4299], ["C", 0.6667, 0.8333, 0.4299], ["C", 0.5, 1.0, 0.4299], ["C", 0.6667, 0.3333, 0.4299], ["C", 0.8333, 0.6667, 0.4299], ["C", 0.8333, 0.1667, 0.4299], ["Si", 1.0, 0.5, 0.3875], ["Si", 0.1667, 0.8333, 0.3875], ["Si", 0.0, 0.0, 0.3875], ["Si", 0.1667, 0.3333, 0.3875], ["Si", 0.3333, 0.6667, 0.3875], ["Si", 0.3333, 0.1667, 0.3875], ["Si", 0.5, 0.5, 0.3875], ["Si", 0.6667, 0.8333, 0.3875], ["Si", 0.5, 1.0, 0.3875], ["Si", 0.6667, 0.3333, 0.3875], ["Si", 0.8333, 0.6667, 0.3875], ["Si", 0.8333, 0.1667, 0.3875], ["C", 0.1667, 0.6667, 0.3734], ["C", 0.3333, 0.0, 0.3734], ["C", 0.1667, 0.1667, 0.3734], ["C", 0.3333, 0.5, 0.3734], ["C", 0.5, 0.8333, 0.3734], ["C", 0.5, 0.3333, 0.3734], ["C", 0.6667, 0.6667, 0.3734], ["C", 0.8333, 0.0, 0.3734], ["C", 0.6667, 0.1667, 0.3734], ["C", 0.8333, 0.5, 0.3734], ["C", 0.0, 0.8333, 0.3734], ["C", 0.0, 0.3333, 0.3734], ["H", 0.1667, 0.6667, 0.3495], ["H", 0.3333, 0.0, 0.3495], ["H", 0.1667, 0.1667, 0.3495], ["H", 0.3333, 0.5, 0.3495], ["H", 0.5, 0.8333, 0.3495], ["H", 0.5, 0.3333, 0.3495], ["H", 0.6667, 0.6667, 0.3495], ["H", 0.8333, 0.0, 0.3495], ["H", 0.6667, 0.1667, 0.3495], ["H", 0.8333, 0.5, 0.3495], ["H", 0.0, 0.8333, 0.3495], ["H", 0.0, 0.3333, 0.3495], ["Si", 0.0033, 0.4961, 0.9983], ["Si", 0.1672, 0.8414, 0.9991], ["Si", 0.9961, 0.9993, 0.0019], ["Si", 0.1709, 0.3342, 0.9996], ["Si", 0.3366, 0.6705, 0.9985], ["Si", 0.3316, 0.1681, 0.998], ["Si", 0.507, 0.5043, 0.998], ["Si", 0.668, 0.834, 0.0003], ["Si", 0.5031, 0.0002, 0.9995], ["Si", 0.6656, 0.3329, 0.9992], ["Si", 0.8435, 0.6648, 0.0015], ["Si", 0.8355, 0.1678, 0.0016], ["C", 0.1674, 0.6697, 0.012], ["C", 0.3369, 0.0037, 0.0127], ["C", 0.1675, 0.1666, 0.0141], ["C", 0.3383, 0.5038, 0.0124], ["C", 0.5012, 0.8338, 0.014], ["C", 0.4994, 0.3343, 0.0128], ["C", 0.6727, 0.6682, 0.0135], ["C", 0.8307, 0.0, 0.0151], ["C", 0.667, 0.1673, 0.0139], ["C", 0.8355, 0.4944, 0.0139], ["C", 0.0028, 0.8356, 0.0153], ["C", 0.0039, 0.3336, 0.0144], ["Si", 0.1666, 0.6672, 0.0553], ["Si", 0.3339, 0.0009, 0.0557], ["Si", 0.1673, 0.1669, 0.0562], ["Si", 0.3345, 0.5009, 0.0555], ["Si", 0.4999, 0.8333, 0.0562], ["Si", 0.4995, 0.3335, 0.0556], ["Si", 0.6674, 0.6667, 0.056], ["Si", 0.8326, 0.9998, 0.0569], ["Si", 0.6664, 0.1669, 0.0562], ["Si", 0.8337, 0.4984, 0.0561], ["Si", 0.0008, 0.8337, 0.0568], ["Si", 0.0008, 0.3337, 0.0563], ["C", 0.1667, 0.5, 0.0702], ["C", 0.3333, 0.8333, 0.0702], ["C", 0.1667, 1.0, 0.0702], ["C", 0.3333, 0.3333, 0.0702], ["C", 0.5, 0.6667, 0.0702], ["C", 0.5, 0.1667, 0.0702], ["C", 0.6667, 0.5, 0.0702], ["C", 0.8333, 0.8333, 0.0702], ["C", 0.6667, 1.0, 0.0702], ["C", 0.8333, 0.3333, 0.0702], ["C", 0.0, 0.6667, 0.0702], ["C", 0.0, 0.1667, 0.0702], ["Si", 0.1667, 0.5, 0.1126], ["Si", 0.3333, 0.8333, 0.1126], ["Si", 0.1667, 1.0, 0.1126], ["Si", 0.3333, 0.3333, 0.1126], ["Si", 0.5, 0.6667, 0.1126], ["Si", 0.5, 0.1667, 0.1126], ["Si", 0.6667, 0.5, 0.1126], ["Si", 0.8333, 0.8333, 0.1126], ["Si", 0.6667, 1.0, 0.1126], ["Si", 0.8333, 0.3333, 0.1126], ["Si", 0.0, 0.6667, 0.1126], ["Si", 0.0, 0.1667, 0.1126], ["C", 0.1667, 0.6667, 0.1267], ["C", 0.3333, 0.0, 0.1267], ["C", 0.1667, 0.1667, 0.1267], ["C", 0.3333, 0.5, 0.1267], ["C", 0.5, 0.8333, 0.1267], ["C", 0.5, 0.3333, 0.1267], ["C", 0.6667, 0.6667, 0.1267], ["C", 0.8333, 0.0, 0.1267], ["C", 0.6667, 0.1667, 0.1267], ["C", 0.8333, 0.5, 0.1267], ["C", 0.0, 0.8333, 0.1267], ["C", 0.0, 0.3333, 0.1267], ["Si", 0.1667, 0.6667, 0.1689], ["Si", 0.3333, 0.0, 0.1689], ["Si", 0.1667, 0.1667, 0.1689], ["Si", 0.3333, 0.5, 0.1689], ["Si", 0.5, 0.8333, 0.1689], ["Si", 0.5, 0.3333, 0.1689], ["Si", 0.6667, 0.6667, 0.1689], ["Si", 0.8333, 0.0, 0.1689], ["Si", 0.6667, 0.1667, 0.1689], ["Si", 0.8333, 0.5, 0.1689], ["Si", 0.0, 0.8333, 0.1689], ["Si", 0.0, 0.3333, 0.1689], ["C", 1.0, 0.5, 0.1828], ["C", 0.1667, 0.8333, 0.1828], ["C", 0.0, 0.0, 0.1828], ["C", 0.1667, 0.3333, 0.1828], ["C", 0.3333, 0.6667, 0.1828], ["C", 0.3333, 0.1667, 0.1828], ["C", 0.5, 0.5, 0.1828], ["C", 0.6667, 0.8333, 0.1828], ["C", 0.5, 1.0, 0.1828], ["C", 0.6667, 0.3333, 0.1828], ["C", 0.8333, 0.6667, 0.1828], ["C", 0.8333, 0.1667, 0.1828], ["Si", 1.0, 0.5, 0.2252], ["Si", 0.1667, 0.8333, 0.2252], ["Si", 0.0, 0.0, 0.2252], ["Si", 0.1667, 0.3333, 0.2252], ["Si", 0.3333, 0.6667, 0.2252], ["Si", 0.3333, 0.1667, 0.2252], ["Si", 0.5, 0.5, 0.2252], ["Si", 0.6667, 0.8333, 0.2252], ["Si", 0.5, 1.0, 0.2252], ["Si", 0.6667, 0.3333, 0.2252], ["Si", 0.8333, 0.6667, 0.2252], ["Si", 0.8333, 0.1667, 0.2252], ["C", 0.1667, 0.6667, 0.2393], ["C", 0.3333, 0.0, 0.2393], ["C", 0.1667, 0.1667, 0.2393], ["C", 0.3333, 0.5, 0.2393], ["C", 0.5, 0.8333, 0.2393], ["C", 0.5, 0.3333, 0.2393], ["C", 0.6667, 0.6667, 0.2393], ["C", 0.8333, 0.0, 0.2393], ["C", 0.6667, 0.1667, 0.2393], ["C", 0.8333, 0.5, 0.2393], ["C", 0.0, 0.8333, 0.2393], ["C", 0.0, 0.3333, 0.2393], ["H", 0.1667, 0.6667, 0.2632], ["H", 0.3333, 0.0, 0.2632], ["H", 0.1667, 0.1667, 0.2632], ["H", 0.3333, 0.5, 0.2632], ["H", 0.5, 0.8333, 0.2632], ["H", 0.5, 0.3333, 0.2632], ["H", 0.6667, 0.6667, 0.2632], ["H", 0.8333, 0.0, 0.2632], ["H", 0.6667, 0.1667, 0.2632], ["H", 0.8333, 0.5, 0.2632], ["H", 0.0, 0.8333, 0.2632], ["H", 0.0, 0.3333, 0.2632], ["O", 0.8204, 0.1615, 0.6499], ["O", 0.5627, 0.1985, 0.9016], ["O", 0.3556, 0.9201, 0.791], ["Ho", 0.7158, 0.7239, 0.677], ["O", 0.2754, 0.1453, 0.7769], ["O", 0.8353, 0.6548, 0.6483], ["O", 0.645, 0.3578, 0.7103], ["O", 0.3188, 0.1674, 0.9608], ["O", 0.213, 0.6495, 0.7617], ["O", 0.2183, 0.3317, 0.8281], ["Sc", 0.8366, 0.4685, 0.893], ["Ho", 0.4046, 0.6338, 0.7433], ["O", 0.5612, 0.8747, 0.7561], ["O", 0.8491, 0.2224, 0.7229], ["Sc", 0.2297, 0.9946, 0.81], ["O", 0.8582, 0.31, 0.9107], ["Ho", 0.5766, 0.9577, 0.8024], ["Ho", 0.8392, 0.4896, 0.6797], ["O", 0.335, 0.17, 0.6497], ["O", 0.3589, 0.759, 0.707], ["O", 0.3673, 0.164, 0.8392], ["O", 0.3368, 0.227, 0.7044], ["Ho", 0.0484, 0.8298, 0.8719], ["O", 0.5797, 0.7452, 0.8917], ["Sc", 0.5043, 0.2042, 0.6799], ["Sc", 0.6879, 0.2371, 0.7396], ["O", 0.9938, 0.4319, 0.8019], ["O", 0.6848, 0.0186, 0.91], ["O", 0.5552, 0.0066, 0.8529], ["Ho", 0.5949, 0.5654, 0.8653], ["O", 0.0188, 0.4871, 0.9616], ["O", 0.6395, 0.4916, 0.818], ["Ho", 0.1967, 0.6817, 0.809], ["O", 0.0264, 0.6392, 0.8952], ["O", 0.6604, 0.8271, 0.9633], ["Sc", 0.2112, 0.2276, 0.7417], ["O", 0.5341, 0.6034, 0.7083], ["O", 0.6905, 0.5268, 0.905], ["Ho", 0.0367, 0.4161, 0.7469], ["O", 0.811, 0.4653, 0.7605], ["Ho", 0.8261, 0.9535, 0.8854], ["O", 0.8042, 0.9843, 0.7983], ["Sc", 0.1837, 0.6822, 0.6786], ["O", 0.8112, 0.7609, 0.8561], ["Sc", 0.6754, 0.1716, 0.9379], ["Sc", 0.1178, 0.0249, 0.9355], ["Ho", 0.9931, 0.2215, 0.8127], ["O", 0.5255, 0.0746, 0.7123], ["O", 0.4161, 0.7223, 0.8263], ["Sc", 0.9266, 0.1266, 0.6812], ["O", 0.0516, 0.1575, 0.9093], ["O", 0.0494, 0.779, 0.7962], ["Ho", 0.7445, 0.7041, 0.9384], ["O", 0.8668, 0.6578, 0.966], ["O", 0.1476, 0.3138, 0.6521], ["Ho", 0.2019, 0.2115, 0.869], ["O", 0.7576, 0.94, 0.6994], ["O", 0.1678, 0.8353, 0.6517], ["O", 0.4946, 0.0264, 0.6497], ["O", 0.8296, 0.656, 0.7081], ["Ho", 0.8309, 0.9892, 0.7469], ["Ho", 0.4833, 0.3349, 0.9289], ["Ho", 0.8645, 0.8169, 0.8088], ["O", 0.0599, 0.9969, 0.8358], ["Sc", 0.5169, 0.8412, 0.9341], ["O", 0.4014, 0.3834, 0.8874], ["O", 0.0186, 0.5191, 0.6498], ["O", 0.8156, 0.7693, 0.7601], ["O", 0.3449, 0.6894, 0.9616], ["Ho", 0.9902, 0.709, 0.7443], ["O", 0.0367, 0.2137, 0.7655], ["Ho", 0.1599, 0.6898, 0.9363], ["O", 0.9838, 0.9986, 0.6516], ["Ho", 0.6502, 0.5327, 0.7412], ["O", 0.2215, 0.4181, 0.7227], ["O", 0.9776, 0.9911, 0.9661], ["Ho", 0.5487, 0.9083, 0.6809], ["O", 0.0415, 0.0804, 0.7142], ["Sc", 0.7321, 0.1777, 0.8731], ["O", 0.0288, 0.5615, 0.7104], ["O", 0.6497, 0.8373, 0.6465], ["Ho", 0.4042, 0.3427, 0.805], ["Ho", 0.3409, 0.4177, 0.6808], ["O", 0.6615, 0.3301, 0.6494], ["O", 0.4394, 0.4616, 0.7638], ["Ho", 0.1581, 0.0101, 0.6823], ["Sc", 0.4429, 0.7989, 0.8673], ["O", 0.522, 0.5163, 0.6497], ["O", 0.1708, 0.3311, 0.9633], ["O", 0.3352, 0.6733, 0.651], ["O", 0.5282, 0.5125, 0.9612], ["O", 0.7857, 0.3705, 0.8531], ["O", 0.168, 0.8741, 0.718], ["O", 0.8364, 0.1723, 0.9647], ["O", 0.1643, 0.8602, 0.9622], ["O", 0.2467, 0.8571, 0.8486], ["Sc", 0.3981, 0.0552, 0.8719], ["Sc", 0.0062, 0.2808, 0.9374], ["O", 0.9371, 0.8626, 0.9115], ["O", 0.2264, 0.0354, 0.895], ["O", 0.355, 0.814, 0.9059], ["O", 0.8811, 0.1383, 0.8565], ["Sc", 0.7802, 0.3971, 0.8059], ["Ho", 0.3591, 0.9081, 0.7422], ["O", 0.6524, 0.3207, 0.9623], ["O", 0.674, 0.1967, 0.7867], ["O", 0.518, 0.999, 0.9624]]}, "structure_after_r2scan": {"lattice_angstrom": [[9.228, 5.328, 0.0], [-9.228, 5.328, 0.0], [0.0, 0.0, 44.725]], "sites_fractional": [["Si", 0.0039, 0.5028, 0.6131], ["Si", 0.166, 0.8329, 0.6139], ["Si", 0.9957, 0.9994, 0.614], ["Si", 0.1638, 0.3321, 0.615], ["Si", 0.3342, 0.6708, 0.6137], ["Si", 0.3318, 0.1676, 0.6131], ["Si", 0.5023, 0.5031, 0.6132], ["Si", 0.6643, 0.8341, 0.6107], ["Si", 0.4983, 0.005, 0.6127], ["Si", 0.6643, 0.3318, 0.6125], ["Si", 0.8335, 0.6637, 0.6123], ["Si", 0.8306, 0.1664, 0.6138], ["C", 0.1678, 0.669, 0.5989], ["C", 0.3306, 0.0007, 0.5992], ["C", 0.1642, 0.1661, 0.5999], ["C", 0.3325, 0.501, 0.6004], ["C", 0.4983, 0.8369, 0.5986], ["C", 0.4987, 0.3342, 0.5991], ["C", 0.6678, 0.6674, 0.5983], ["C", 0.8328, 0.0015, 0.5988], ["C", 0.666, 0.1674, 0.5987], ["C", 0.8335, 0.4977, 0.5989], ["C", 0.9996, 0.834, 0.5999], ["C", 0.9992, 0.3334, 0.5999], ["Si", 0.167, 0.6672, 0.5567], ["Si", 0.3325, 0.9998, 0.5567], ["Si", 0.166, 0.1664, 0.5571], ["Si", 0.3328, 0.5, 0.5573], ["Si", 0.4991, 0.834, 0.5564], ["Si", 0.4996, 0.3334, 0.5567], ["Si", 0.6668, 0.6664, 0.5563], ["Si", 0.8338, 0.0007, 0.5566], ["Si", 0.6668, 0.1667, 0.5565], ["Si", 0.8333, 0.4991, 0.5566], ["Si", 0.0001, 0.8337, 0.557], ["Si", 0.9999, 0.3332, 0.5571], ["C", 0.1667, 0.5, 0.5425], ["C", 0.3333, 0.8333, 0.5425], ["C", 0.1667, 1.0, 0.5425], ["C", 0.3333, 0.3333, 0.5425], ["C", 0.5, 0.6667, 0.5425], ["C", 0.5, 0.1667, 0.5425], ["C", 0.6667, 0.5, 0.5425], ["C", 0.8333, 0.8333, 0.5425], ["C", 0.6667, 1.0, 0.5425], ["C", 0.8333, 0.3333, 0.5425], ["C", 0.0, 0.6667, 0.5425], ["C", 0.0, 0.1667, 0.5425], ["Si", 0.1667, 0.5, 0.5001], ["Si", 0.3333, 0.8333, 0.5001], ["Si", 0.1667, 1.0, 0.5001], ["Si", 0.3333, 0.3333, 0.5001], ["Si", 0.5, 0.6667, 0.5001], ["Si", 0.5, 0.1667, 0.5001], ["Si", 0.6667, 0.5, 0.5001], ["Si", 0.8333, 0.8333, 0.5001], ["Si", 0.6667, 1.0, 0.5001], ["Si", 0.8333, 0.3333, 0.5001], ["Si", 0.0, 0.6667, 0.5001], ["Si", 0.0, 0.1667, 0.5001], ["C", 0.1667, 0.6667, 0.486], ["C", 0.3333, 0.0, 0.486], ["C", 0.1667, 0.1667, 0.486], ["C", 0.3333, 0.5, 0.486], ["C", 0.5, 0.8333, 0.486], ["C", 0.5, 0.3333, 0.486], ["C", 0.6667, 0.6667, 0.486], ["C", 0.8333, 0.0, 0.486], ["C", 0.6667, 0.1667, 0.486], ["C", 0.8333, 0.5, 0.486], ["C", 0.0, 0.8333, 0.486], ["C", 0.0, 0.3333, 0.486], ["Si", 0.1667, 0.6667, 0.4438], ["Si", 0.3333, 0.0, 0.4438], ["Si", 0.1667, 0.1667, 0.4438], ["Si", 0.3333, 0.5, 0.4438], ["Si", 0.5, 0.8333, 0.4438], ["Si", 0.5, 0.3333, 0.4438], ["Si", 0.6667, 0.6667, 0.4438], ["Si", 0.8333, 0.0, 0.4438], ["Si", 0.6667, 0.1667, 0.4438], ["Si", 0.8333, 0.5, 0.4438], ["Si", 0.0, 0.8333, 0.4438], ["Si", 0.0, 0.3333, 0.4438], ["C", 1.0, 0.5, 0.4299], ["C", 0.1667, 0.8333, 0.4299], ["C", 0.0, 0.0, 0.4299], ["C", 0.1667, 0.3333, 0.4299], ["C", 0.3333, 0.6667, 0.4299], ["C", 0.3333, 0.1667, 0.4299], ["C", 0.5, 0.5, 0.4299], ["C", 0.6667, 0.8333, 0.4299], ["C", 0.5, 1.0, 0.4299], ["C", 0.6667, 0.3333, 0.4299], ["C", 0.8333, 0.6667, 0.4299], ["C", 0.8333, 0.1667, 0.4299], ["Si", 1.0, 0.5, 0.3875], ["Si", 0.1667, 0.8333, 0.3875], ["Si", 0.0, 0.0, 0.3875], ["Si", 0.1667, 0.3333, 0.3875], ["Si", 0.3333, 0.6667, 0.3875], ["Si", 0.3333, 0.1667, 0.3875], ["Si", 0.5, 0.5, 0.3875], ["Si", 0.6667, 0.8333, 0.3875], ["Si", 0.5, 1.0, 0.3875], ["Si", 0.6667, 0.3333, 0.3875], ["Si", 0.8333, 0.6667, 0.3875], ["Si", 0.8333, 0.1667, 0.3875], ["C", 0.1667, 0.6667, 0.3734], ["C", 0.3333, 0.0, 0.3734], ["C", 0.1667, 0.1667, 0.3734], ["C", 0.3333, 0.5, 0.3734], ["C", 0.5, 0.8333, 0.3734], ["C", 0.5, 0.3333, 0.3734], ["C", 0.6667, 0.6667, 0.3734], ["C", 0.8333, 0.0, 0.3734], ["C", 0.6667, 0.1667, 0.3734], ["C", 0.8333, 0.5, 0.3734], ["C", 0.0, 0.8333, 0.3734], ["C", 0.0, 0.3333, 0.3734], ["H", 0.1667, 0.6667, 0.3495], ["H", 0.3333, 0.0, 0.3495], ["H", 0.1667, 0.1667, 0.3495], ["H", 0.3333, 0.5, 0.3495], ["H", 0.5, 0.8333, 0.3495], ["H", 0.5, 0.3333, 0.3495], ["H", 0.6667, 0.6667, 0.3495], ["H", 0.8333, 0.0, 0.3495], ["H", 0.6667, 0.1667, 0.3495], ["H", 0.8333, 0.5, 0.3495], ["H", 0.0, 0.8333, 0.3495], ["H", 0.0, 0.3333, 0.3495], ["Si", 0.9992, 0.4962, 0.9987], ["Si", 0.1653, 0.8354, 0.9991], ["Si", 0.9979, 0.0035, 0.0006], ["Si", 0.1675, 0.334, 0.9989], ["Si", 0.3354, 0.6676, 0.9992], ["Si", 0.3289, 0.1637, 0.9978], ["Si", 0.5039, 0.4984, 0.9976], ["Si", 0.6672, 0.8291, 0.0001], ["Si", 0.502, 0.9978, 0.9999], ["Si", 0.6647, 0.3303, 0.9991], ["Si", 0.8389, 0.6651, 0.0011], ["Si", 0.8331, 0.1652, 0.0025], ["C", 0.1666, 0.6672, 0.0126], ["C", 0.3345, 0.9998, 0.0124], ["C", 0.1674, 0.1676, 0.0137], ["C", 0.3366, 0.5007, 0.0121], ["C", 0.5013, 0.8319, 0.0139], ["C", 0.4976, 0.3302, 0.0124], ["C", 0.6684, 0.6637, 0.0136], ["C", 0.8305, 0.997, 0.0148], ["C", 0.6654, 0.1655, 0.0143], ["C", 0.8327, 0.4952, 0.0137], ["C", 0.0019, 0.8368, 0.0141], ["C", 0.0015, 0.3328, 0.0143], ["Si", 0.1665, 0.6668, 0.0556], ["Si", 0.3334, 0.0001, 0.0556], ["Si", 0.1672, 0.1671, 0.0559], ["Si", 0.3341, 0.5, 0.0554], ["Si", 0.5002, 0.833, 0.0562], ["Si", 0.4992, 0.3327, 0.0555], ["Si", 0.6665, 0.6657, 0.056], ["Si", 0.8326, 0.9989, 0.0567], ["Si", 0.6661, 0.1666, 0.0564], ["Si", 0.8329, 0.4984, 0.056], ["Si", 0.0007, 0.8343, 0.0563], ["Si", 0.0006, 0.3336, 0.0562], ["C", 0.1667, 0.5, 0.0702], ["C", 0.3333, 0.8333, 0.0702], ["C", 0.1667, 1.0, 0.0702], ["C", 0.3333, 0.3333, 0.0702], ["C", 0.5, 0.6667, 0.0702], ["C", 0.5, 0.1667, 0.0702], ["C", 0.6667, 0.5, 0.0702], ["C", 0.8333, 0.8333, 0.0702], ["C", 0.6667, 1.0, 0.0702], ["C", 0.8333, 0.3333, 0.0702], ["C", 0.0, 0.6667, 0.0702], ["C", 0.0, 0.1667, 0.0702], ["Si", 0.1667, 0.5, 0.1126], ["Si", 0.3333, 0.8333, 0.1126], ["Si", 0.1667, 1.0, 0.1126], ["Si", 0.3333, 0.3333, 0.1126], ["Si", 0.5, 0.6667, 0.1126], ["Si", 0.5, 0.1667, 0.1126], ["Si", 0.6667, 0.5, 0.1126], ["Si", 0.8333, 0.8333, 0.1126], ["Si", 0.6667, 1.0, 0.1126], ["Si", 0.8333, 0.3333, 0.1126], ["Si", 0.0, 0.6667, 0.1126], ["Si", 0.0, 0.1667, 0.1126], ["C", 0.1667, 0.6667, 0.1267], ["C", 0.3333, 0.0, 0.1267], ["C", 0.1667, 0.1667, 0.1267], ["C", 0.3333, 0.5, 0.1267], ["C", 0.5, 0.8333, 0.1267], ["C", 0.5, 0.3333, 0.1267], ["C", 0.6667, 0.6667, 0.1267], ["C", 0.8333, 0.0, 0.1267], ["C", 0.6667, 0.1667, 0.1267], ["C", 0.8333, 0.5, 0.1267], ["C", 0.0, 0.8333, 0.1267], ["C", 0.0, 0.3333, 0.1267], ["Si", 0.1667, 0.6667, 0.1689], ["Si", 0.3333, 0.0, 0.1689], ["Si", 0.1667, 0.1667, 0.1689], ["Si", 0.3333, 0.5, 0.1689], ["Si", 0.5, 0.8333, 0.1689], ["Si", 0.5, 0.3333, 0.1689], ["Si", 0.6667, 0.6667, 0.1689], ["Si", 0.8333, 0.0, 0.1689], ["Si", 0.6667, 0.1667, 0.1689], ["Si", 0.8333, 0.5, 0.1689], ["Si", 0.0, 0.8333, 0.1689], ["Si", 0.0, 0.3333, 0.1689], ["C", 1.0, 0.5, 0.1828], ["C", 0.1667, 0.8333, 0.1828], ["C", 0.0, 0.0, 0.1828], ["C", 0.1667, 0.3333, 0.1828], ["C", 0.3333, 0.6667, 0.1828], ["C", 0.3333, 0.1667, 0.1828], ["C", 0.5, 0.5, 0.1828], ["C", 0.6667, 0.8333, 0.1828], ["C", 0.5, 1.0, 0.1828], ["C", 0.6667, 0.3333, 0.1828], ["C", 0.8333, 0.6667, 0.1828], ["C", 0.8333, 0.1667, 0.1828], ["Si", 1.0, 0.5, 0.2252], ["Si", 0.1667, 0.8333, 0.2252], ["Si", 0.0, 0.0, 0.2252], ["Si", 0.1667, 0.3333, 0.2252], ["Si", 0.3333, 0.6667, 0.2252], ["Si", 0.3333, 0.1667, 0.2252], ["Si", 0.5, 0.5, 0.2252], ["Si", 0.6667, 0.8333, 0.2252], ["Si", 0.5, 1.0, 0.2252], ["Si", 0.6667, 0.3333, 0.2252], ["Si", 0.8333, 0.6667, 0.2252], ["Si", 0.8333, 0.1667, 0.2252], ["C", 0.1667, 0.6667, 0.2393], ["C", 0.3333, 0.0, 0.2393], ["C", 0.1667, 0.1667, 0.2393], ["C", 0.3333, 0.5, 0.2393], ["C", 0.5, 0.8333, 0.2393], ["C", 0.5, 0.3333, 0.2393], ["C", 0.6667, 0.6667, 0.2393], ["C", 0.8333, 0.0, 0.2393], ["C", 0.6667, 0.1667, 0.2393], ["C", 0.8333, 0.5, 0.2393], ["C", 0.0, 0.8333, 0.2393], ["C", 0.0, 0.3333, 0.2393], ["H", 0.1667, 0.6667, 0.2632], ["H", 0.3333, 0.0, 0.2632], ["H", 0.1667, 0.1667, 0.2632], ["H", 0.3333, 0.5, 0.2632], ["H", 0.5, 0.8333, 0.2632], ["H", 0.5, 0.3333, 0.2632], ["H", 0.6667, 0.6667, 0.2632], ["H", 0.8333, 0.0, 0.2632], ["H", 0.6667, 0.1667, 0.2632], ["H", 0.8333, 0.5, 0.2632], ["H", 0.0, 0.8333, 0.2632], ["H", 0.0, 0.3333, 0.2632], ["O", 0.8239, 0.1588, 0.6505], ["O", 0.5599, 0.1686, 0.9022], ["O", 0.3557, 0.8969, 0.7904], ["Ho", 0.7007, 0.7004, 0.6776], ["O", 0.2695, 0.1205, 0.7772], ["O", 0.8313, 0.6487, 0.6488], ["O", 0.6432, 0.3385, 0.7103], ["O", 0.3141, 0.1549, 0.9605], ["O", 0.2094, 0.6273, 0.761], ["O", 0.2138, 0.3009, 0.8283], ["Sc", 0.8487, 0.4445, 0.8948], ["Ho", 0.4003, 0.6072, 0.7433], ["O", 0.5562, 0.8475, 0.7566], ["O", 0.847, 0.198, 0.7229], ["Sc", 0.2302, 0.969, 0.8102], ["O", 0.8654, 0.281, 0.9111], ["Ho", 0.5739, 0.9331, 0.8024], ["Ho", 0.8354, 0.4783, 0.679], ["O", 0.334, 0.1688, 0.6505], ["O", 0.3562, 0.733, 0.7073], ["O", 0.3661, 0.1338, 0.84], ["O", 0.328, 0.1962, 0.7057], ["Ho", 0.0448, 0.7998, 0.8718], ["O", 0.5959, 0.7146, 0.887], ["Sc", 0.5032, 0.1854, 0.6794], ["Sc", 0.6854, 0.215, 0.739], ["O", 0.9947, 0.4099, 0.8016], ["O", 0.6948, 0.9942, 0.9105], ["O", 0.5559, 0.9762, 0.8533], ["Ho", 0.6076, 0.5248, 0.8641], ["O", 0.0072, 0.4958, 0.9623], ["O", 0.6314, 0.4468, 0.8174], ["Ho", 0.1976, 0.6622, 0.8082], ["O", 0.0367, 0.6166, 0.8945], ["O", 0.6607, 0.8146, 0.963], ["Sc", 0.2, 0.2, 0.742], ["O", 0.5275, 0.5714, 0.7093], ["O", 0.6936, 0.495, 0.9055], ["Ho", 0.0336, 0.3943, 0.7468], ["O", 0.8111, 0.4433, 0.7605], ["Ho", 0.8285, 0.9259, 0.8833], ["O", 0.8026, 0.9619, 0.7983], ["Sc", 0.1781, 0.6751, 0.6794], ["O", 0.8188, 0.7227, 0.8536], ["Sc", 0.6815, 0.1653, 0.9386], ["Sc", 0.1132, 0.9851, 0.9352], ["Ho", 0.9915, 0.202, 0.8129], ["O", 0.5217, 0.051, 0.7124], ["O", 0.4139, 0.7016, 0.8248], ["Sc", 0.9077, 0.0994, 0.6825], ["O", 0.0505, 0.1169, 0.9057], ["O", 0.0525, 0.7621, 0.794], ["Ho", 0.7211, 0.6752, 0.9357], ["O", 0.8565, 0.6656, 0.9654], ["O", 0.1612, 0.3239, 0.6517], ["Ho", 0.2081, 0.1805, 0.8681], ["O", 0.7403, 0.9135, 0.7001], ["O", 0.167, 0.8318, 0.6513], ["O", 0.4959, 0.0207, 0.6498], ["O", 0.8242, 0.6375, 0.7083], ["Ho", 0.8214, 0.9632, 0.7473], ["Ho", 0.4811, 0.3123, 0.9293], ["Ho", 0.8738, 0.804, 0.8083], ["O", 0.0592, 0.9717, 0.8366], ["Sc", 0.5175, 0.8398, 0.9365], ["O", 0.4058, 0.3553, 0.8867], ["O", 0.0175, 0.5188, 0.6498], ["O", 0.8131, 0.7468, 0.7603], ["O", 0.3447, 0.6842, 0.9621], ["Ho", 0.988, 0.6864, 0.7435], ["O", 0.0298, 0.1903, 0.7657], ["Ho", 0.1613, 0.6709, 0.9363], ["O", 0.9883, 0.9985, 0.6517], ["Ho", 0.6505, 0.513, 0.7421], ["O", 0.2181, 0.3923, 0.7236], ["O", 0.9935, 0.0218, 0.964], ["Ho", 0.5338, 0.8834, 0.6788], ["O", 0.0295, 0.0512, 0.7148], ["Sc", 0.7319, 0.1515, 0.8738], ["O", 0.0205, 0.5374, 0.7105], ["O", 0.6551, 0.8301, 0.6469], ["Ho", 0.3975, 0.3132, 0.8047], ["Ho", 0.3388, 0.3865, 0.6815], ["O", 0.6573, 0.3242, 0.6495], ["O", 0.4408, 0.4431, 0.7653], ["Ho", 0.1527, 0.9936, 0.6821], ["Sc", 0.4542, 0.7655, 0.8671], ["O", 0.5142, 0.5118, 0.6499], ["O", 0.1617, 0.3327, 0.9623], ["O", 0.3394, 0.6884, 0.6505], ["O", 0.522, 0.4965, 0.9605], ["O", 0.7881, 0.3486, 0.8544], ["O", 0.1669, 0.8425, 0.7149], ["O", 0.8292, 0.1605, 0.9659], ["O", 0.1608, 0.8439, 0.9615], ["O", 0.2382, 0.8309, 0.8468], ["Sc", 0.3948, 0.0159, 0.8726], ["Sc", 0.995, 0.21, 0.9381], ["O", 0.9298, 0.8306, 0.9112], ["O", 0.2234, 0.9982, 0.8954], ["O", 0.3653, 0.7957, 0.904], ["O", 0.8744, 0.1098, 0.8553], ["Sc", 0.7767, 0.3696, 0.8058], ["Ho", 0.3578, 0.881, 0.7416], ["O", 0.652, 0.3114, 0.9619], ["O", 0.6725, 0.1704, 0.7859], ["O", 0.5171, 0.9948, 0.9625]]}, "definitions": "The barrier for holes is the channel's valence edge less the insulator's, and that for electrons is the insulator's conduction edge less the channel's. By our own rule, the glass's valence edge passes over one filled level for every 20 anions, which in oxides usually puts it 0.2 to 0.7 eV under the highest, and with nitrogen can put it further. Its conduction edge passes over up to as many empty levels that are spread over fewer than ten atoms.", "run_times": ["r²SCAN and HSE06 on the channel's crystal in our DFT code (8 atoms): 8 s on 16 vCPUs (Intel Xeon).", "melt, quench and vibrations of the glass with PET-MAD, 6 runs (100 atoms): 1,710 to 2,036 s each on 4 vCPUs (AMD EPYC).", "r²SCAN relaxation of the glass in our DFT code, 6 runs (100 atoms): 147 to 915 s each on 16 vCPUs (AMD EPYC, Intel Xeon).", "levels of the glass in our DFT code, once with HSE06 and twice with dielectric-dependent PBE0, 6 runs (100 atoms): 235 to 449 s each on 16 vCPUs (AMD EPYC, Intel Xeon).", "melt and quench of the insulator on the channel with PET-MAD, 10 runs (275 atoms): 634 to 1,998 s each on 16 vCPUs (AMD EPYC, Intel Xeon).", "r²SCAN relaxation of the stack in our DFT code, 10 runs (371 atoms): 213 to 858 s each on 16 vCPUs (AMD EPYC, Intel Xeon)."]}